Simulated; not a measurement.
{"formula": "Ti4FeCu", "space_group": "P4/mmm", "property": "magnetic ground state among collinear orders", "method": {"name": "r²SCAN", "program": "dft", "known_error": "On metals of V to Ni other than oxides and halides in our tests, it told rightly whether a magnet has a net moment or is an antiferromagnet in 82 of 96, made strong magnets' net moments 14% too large on average, and gave moments to 13 of 22 that have no magnetic order. Its competing phases and elements may have used any of our builds. Put on one zero, their energies agreed within 0.13 meV per atom in nine of ten, but about one magnetic run in fifty ended in another state."}, "notes": ["r²SCAN puts the magnetic metals Cr, Fe and Co too low in energy beside many of their compounds, so one that has been made can seem unstable, most of all where that element is among its competing phases."], "values": {"magnetic_order": "none", "kind_of_order_is_decided_in_this_method": true, "net_moment_μB_per_formula_unit": 0.0}, "structure": {"cell": {"a": 2.941, "c": 10.161}, "sites": [["Ti", "2g", 0, 0, 0.3303], ["Ti", "2h", 0.5, 0.5, 0.1447], ["Fe", "1a", 0, 0, 0], ["Cu", "1d", 0.5, 0.5, 0.5]], "relaxed_in": "r²SCAN", "starting_structure": "a calculated one from the Open Quantum Materials Database"}, "ground_state": {"method": "r²SCAN", "program": "dft", "energy_above_hull_meV_per_atom": 36}, "notes_on_the_results": {"notes": ["No lower state came from starting with parallel or opposed spins."]}}